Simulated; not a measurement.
{"formula": "Au2CuIn", "space_group": "I-4m2", "property": "electric field gradients and quadrupole couplings", "method": {"name": "r²SCAN", "program": "dft", "known_error": "These runs use's own PAW data, which differ from the ground state's."}, "notes": ["The gradients are for atoms at rest. Vzz is the tensor's principal value of largest size. A coupling is the size of eQVzz/h, for the isotope's tabulated quadrupole moment Q (Stone, IAEA, INDC(NDS)-0833, 2021). A site's number counts its element's sites in the structure's order.", "Spin–orbit coupling is left out, which can move the gradients at and beside Au and In. In our tests it moved some heavy elements' by next to nothing, and Bi's in Bi₂Se₃ by over half."], "caution": "Some of these results are doubtful; see the notes after them.", "structure": {"cell": {"a": 4.018, "c": 8.387}, "sites": [["Au", "2a", 0, 0, 0], ["Au", "2c", 0, 0.5, 0.25], ["Cu", "2b", 0, 0, 0.5], ["In", "2d", 0, 0.5, 0.75]], "relaxed_in": "r²SCAN", "starting_structure": "a calculated one from the Alexandria database"}, "values": {"sites": {"Au1": {"Vzz_1e21_V_per_m2": -1.57, "asymmetry": 0.0, "Vzz_axis": "along c", "isotope": "197Au", "quadrupole_coupling_size_MHz": 20.8, "highest_NQR_line_MHz": 10.4}, "Au2": {"Vzz_1e21_V_per_m2": -11.9, "asymmetry": 0.0, "Vzz_axis": "along c", "isotope": "197Au", "quadrupole_coupling_size_MHz": 158, "highest_NQR_line_MHz": 78.9}, "Cu": {"Vzz_1e21_V_per_m2": 1.07, "asymmetry": 0.0, "isotope": "63Cu", "quadrupole_coupling_size_MHz": 5.68, "highest_NQR_line_MHz": 2.84}, "In": {"Vzz_1e21_V_per_m2": 1.01, "asymmetry": 0.0, "isotope": "115In", "quadrupole_coupling_size_MHz": 18.9, "highest_NQR_line_MHz": 3.15}}}, "ground_state": {"method": "r²SCAN", "program": "dft", "energy_above_hull_meV_per_atom": 60, "magnetic_order": "none"}, "notes_on_the_results": {"notes": ["By Löwdin's projections in the DFT code, Au1's d orbitals hold 9.70 electrons, and dxy + dx²−y² − (dxz + dyz)/2 − dz² is +0.03, with z along the axis of Vzz; Au2's d orbitals hold 9.70 electrons, and dxy + dx²−y² − (dxz + dyz)/2 − dz² is −0.05, with z along the axis of Vzz. These counts move charge from anions to cations, so they compare only between sites with like neighbours, and to about 0.03 electron. A positive imbalance makes Vzz more positive, but uneven p orbitals, which aren't counted, often outweigh it.", "The gradient at Au1 and Au2 is less sure than the known error says. Those of linear gold(I) were 11 to 38% too small, and those of square-planar gold(III) up to 1.9 mm/s off, most of all where the measured one is near zero.", "At Cu and In, a coarser mesh of k-points may change the gradient by up to a quarter, or by 0.04 × 10²¹ V/m² where it is small."]}, "run_times": {"this_property": ["r²SCAN single point with electric field gradients (4 atoms, 16,000 k-points): 72 s on 4 vCPUs (Intel Xeon).", "r²SCAN single point with electric field gradients on a coarser k-mesh as a check (4 atoms, 6,400 k-points): 76 s on 4 vCPUs (Intel Xeon).", "r²SCAN single point (4 atoms, 3,200 k-points): 44 s on 4 vCPUs (Intel Xeon).", "Together these used 13 vCPU-minutes."]}}